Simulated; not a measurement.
{"formula": "BaTiF6", "space_group": "R-3m", "property": "large polarons", "method": {"name": "r²SCAN, by Fröhlich's model and Feynman's solution of it, from the band masses, the Born charges and the vibrations at Γ", "program": "dft", "known_error": "In our tests on six simple semiconductors and halides, the electrons' coupling lay within 20% of the value that follows from measurements in five (listed by Devreese, arXiv:cond-mat/0004497) and was half of it in CuCl (whose measured phonon we took from memory), and holes, edges of d or f bands and compounds of Pb, Bi or Po weren't tested."}, "notes": ["Masses are in electron masses, at the polar phonons' energy from each band edge, and α is the Fröhlich coupling. The model leaves out short-range forces, which can trap a carrier whatever its α.", "Here k is in the reciprocal vectors of the cell that is given.", "The remaining notes are on the crystal's structure and ground state.", "The gap of a halide in r²SCAN is typically 25 to 35% too narrow, by our tests."], "caution": "Some of these results are doubtful; see the notes after them.", "structure": {"cell": {"a": 7.407, "c": 7.223}, "sites": [["Ba", "3a", 0, 0, 0], ["Ti", "3b", 0, 0, 0.5], ["F", "18h", 0.1163, 0.8837, 0.6562]], "relaxed_in": "r²SCAN", "starting_structure": "a calculated one from the Materials Project"}, "values": {"electron_frohlich_coupling": null, "electron_polaron_binding_meV": null, "electron_polaron_mass_m_e": null, "hole_frohlich_coupling": null, "hole_polaron_binding_meV": null, "hole_polaron_mass_m_e": null, "mean_longitudinal_polar_phonon_meV": null}, "ground_state": {"method": "r²SCAN", "program": "dft", "energy_above_hull_meV_per_atom": 0, "magnetic_order": "none"}, "notes_on_the_results": {"notes": ["A vibration at Γ is imaginary, at 38i cm⁻¹, so the crystal would distort. That vibration's kinetic energy is 100% F.", "ε∞ is 2.53. What follows is for the undistorted crystal, and leaves out any vibration that stays imaginary with the long wave's own field. By the others, 1/ε∞ − 1/ε₀, as a mean over directions, is 0.300. The longitudinal polar modes that screen most lie between 19 and 85 meV. One mean stands for them only roughly. Of all this, only ε∞ counts as a value.", "Electrons, at the zone-boundary point k = (0.5, 0.5, 0): the conductivity mass is 5.5, and α uses ⟨√m⟩² = 5.6. Summed over the polar modes, α is 13.31, and with a mean phonon of 43 meV the length √(ħ/2mω) is 4.0 Å. The polaron is bound by 939 meV, and its mass is 2700. The polaron's binding and mass are unsure, since so strongly coupled a carrier may well trap itself and hop, which a large polaron's model doesn't describe. Another valley, 0.12 eV further from the gap, is left out. None of these numbers for the electrons counts as a value, since the crystal would distort.", "Holes, at Γ: the conductivity mass is 3.2, and α uses ⟨√m⟩² = 3.6. Summed over the polar modes, α is 10.59, and with a mean phonon of 43 meV the length √(ħ/2mω) is 5.0 Å. The polaron is bound by 642 meV, and its mass is 860. With the band's anisotropy, the coupling is taken to add to the polaron's mass as α = 11.84 would in a round band. By direction and band, the masses run from about 2.4 to 9.6 or more, so one mass stands for them only roughly. The polaron's binding and mass are unsure, since so strongly coupled a carrier may well trap itself and hop, which a large polaron's model doesn't describe. None of these numbers for the holes counts as a value, since the crystal would distort."]}, "run_times": {"this_property": ["r²SCAN DFPT Γ-point phonons, permittivity and Born charges with their ground state (8 atoms, 100 k-points): 54 s on 16 vCPUs (AMD EPYC).", "r²SCAN single point with band energies, 4 runs (8 atoms, 100 k-points): from 2 s (bands at 3 k-points) to 5 s (bands at 105 k-points) on 4 vCPUs (AMD EPYC), summing to 12 s.", "Together these used 15 vCPU-minutes."]}}